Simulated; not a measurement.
{"formula": "WFe4Ru", "space_group": "F-43m", "property": "band gap", "method": {"name": "HSE06, without phonons or spin–orbit coupling", "program": "dft", "known_error": "In our tests HSE06 closed several narrow gaps, of up to 0.3 eV, and an optical one of 0.75 eV. A zero can also be false where the real crystal has a lower symmetry."}, "notes": ["The remaining notes are on the crystal's structure and ground state.", "r²SCAN puts the magnetic metals Cr, Fe and Co too low in energy beside many of their compounds, so one that has been made can seem unstable, most of all where that element is among its competing phases.", "The magnetic orders were compared without spin–orbit coupling, which is strong on Ru, and can change which is lowest.", "r²SCAN can give a metal moments that are too large, or that the real one lacks, and can choose the wrong order."], "values": {"band_gap_eV": 0.0}, "structure": {"cell": {"a": 6.696}, "sites": [["W", "4a", 0, 0, 0], ["Fe", "16e", 0.625, 0.625, 0.625], ["Ru", "4c", 0.25, 0.25, 0.25]], "relaxed_in": "r²SCAN", "starting_structure": "a calculated one from the Alexandria database"}, "ground_state": {"method": "r²SCAN", "program": "dft", "energy_above_hull_meV_per_atom": 144, "band_gap_eV": 0.0, "band_gap_with_spin_orbit_eV": 0.0, "magnetic_order": "ferrimagnetic"}, "notes_on_the_results": {"notes": ["Neither spin has a gap at the Fermi level in HSE06."]}, "run_times": {"this_property": ["HSE06 single point with band energies (6 atoms, 6×6×6 k-mesh, bands at 8 k-points, spin-polarised): 47 s on 16 vCPUs (AMD EPYC).", "HSE06 single point (6 atoms, 6×6×6 k-mesh, spin-polarised): 31 s on 16 vCPUs (AMD EPYC).", "Together these used 21 vCPU-minutes."]}}